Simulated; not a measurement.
{"formula": "AgCoO2", "space_group": "P6_3/mmc", "property": "point defect", "of": {"defect": "interstitial Ag"}, "method": {"name": "HSE06 supercell at one k-point, with the atoms held where r²SCAN left them after a search in PBEsol, and corrected for its size", "program": "VASP 6.6.1, with our DFT code for the band gap and the permittivities, and pydefect 0.10.1 for the correction"}, "notes": ["Charges from +3 to −1 were calculated, in a supercell of 96 atoms whose images lie 9.9 Å apart. There, at one mean-value k-point, away from Γ, VASP relaxed nine defect structures with PBEsol, and then, with r²SCAN, the best at each charge that the defect held. A relaxation stops, often at its first step in the second functional, once it is predicted to gain under 4 meV more in the first or 8 meV in the second, and that gain is counted. One that runs out of steps may have up to 50 meV left. The size correction (after Kumagai and Oba) uses a static permittivity of 11.3 to 13.0 by axis.", "Where Ag has a partly filled d or f shell, its levels are less sure, since its structures and spins come from semilocal functionals, and a hybrid too can misplace such a shell.", "Each charge's spin was chosen at a k-point that splits degenerate levels, and in PBEsol unless another came close there, so a higher one may be the true one. Only its likeliest places were calculated, so a lower one may have been missed. Only the nearest neighbours are listed, so longer bonds may be left out. The host's Co may turn high-spin beside a defect, which wasn't sought, so lower states may have been missed.", "HSE06 may make the gap of a non-magnetic compound of Co far too wide, as it does pyrite's by over 1 eV, so levels may lie nearer one edge or both than is given.", "The remaining notes are on the crystal's structure and ground state.", "r²SCAN puts Cu's and Ag's filled d levels too high, so such a compound's gap is typically 0.8 to 1.5 eV too narrow, and can close."], "caution": "Some of these results are doubtful; see the notes after them.", "values": {"host_band_gap_eV": 2.76, "stable_charges": null, "transition_levels": [{"charges": "+1/0", "above_valence_band_eV": null, "below_conduction_band_eV": null}]}, "structure": {"cell": {"a": 2.859, "c": 12.282}, "sites": [["Ag", "2c", "1/3", "2/3", 0.25], ["Co", "2a", 0, 0, 0], ["O", "4f", "1/3", "2/3", 0.0778]], "relaxed_in": "r²SCAN", "starting_structure": "a calculated one from the Materials Project"}, "ground_state": {"method": "r²SCAN", "program": "our DFT code", "energy_above_hull_meV_per_atom": 0, "magnetic_order": "none"}, "notes_on_the_results": {"notes": ["VASP then ran HSE06 on two of the defect's structures and on the perfect cell, with the atoms held. Those are the states that were stable in r²SCAN or might become so, with any other spin that lay lowest in PBEsol but that neither of the two could hold, and the hybrid hasn't tested any other charge. The valence-band top is the perfect cell's highest level, moved by r²SCAN's step from its k-point to the true top, and the gap of 2.8 eV is HSE06's by our DFT code.", "The study in r²SCAN has these doubts. At a charge of 0 no state was found that holds the electron tightly, but it may well trap itself on Co, so that charge's energy and levels aren't settled. The hybrid ran only on its structures, so a level beside a charge of 0 isn't settled here either.", "A carrier that is widely spread in r²SCAN isn't shown to be localised in the hybrid. In so small a cell its exchange with itself and the size correction then make its level too deep, so that isn't settled.", "As the Fermi level rises through the gap, the defect's charge seems to go from +1 to 0. (+1/0) isn't settled, and came out 2.18 eV above the valence-band top and 0.59 eV below the conduction-band bottom. No negative state was found to be stable in the gap.", "Counting from the valence-band top, the study from r²SCAN's energies, in the same gap, has (+1/0) shallow, about 0.055 eV from the conduction-band bottom by a hydrogen-like model. Not all of that study's levels are settled.", "At a charge of +1, it has 3 O at 2.17 to 2.22 Å and 3 Ag at 2.44 Å. At a charge of 0, with one unpaired electron, it has 3 O at 2.17 to 2.23 Å and 3 Ag at 2.45 Å."], "on_the_method": {"known_error": "This sort of defect wasn't checked systematically, but donors' levels deeper than 0.1 eV were 0.3 eV from measured ones on average, and anion vacancies' 0.5 eV."}}, "run_times": {"this_property": ["Our DFT code, r²SCAN single point (8 atoms, 128 k-points): 3 s on 4 vCPUs (AMD EPYC 9R45).", "Our DFT code, HSE06 single point with band energies (8 atoms, 300 k-points, bands at 4 k-points): 50 s on 16 vCPUs (Intel Xeon).", "Our DFT code, r²SCAN single point with band energies (8 atoms, 300 k-points, bands at 4 k-points): 6 s on 4 vCPUs (Intel Xeon).", "Our DFT code, r²SCAN DFPT Γ-point phonons, permittivity and Born charges with their ground state (8 atoms, 363 k-points, further k-points of its own for the field's response): 21 s on 16 vCPUs (AMD EPYC).", "pydefect, finite-size charge corrections, 10 runs: 2 to 3 s each on 4 vCPUs, summing to 21 s.", "Its runs, timed or not, include those on the perfect crystal, and the semilocal search for the defect's structures."]}}